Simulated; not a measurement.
{"formula": "K5NpO4(O2)2", "space_group": "I-4", "property": "spin–orbit splittings at the band edges", "method": {"name": "r²SCAN with spin–orbit coupling", "program": "dft", "known_error": "In our tests on 11 semiconductors with no atom heavier than tellurium, r²SCAN's split-off energies were typically 5% under the measured ones (in Carrier and Wei, arXiv:cond-mat/0403409), while its gaps are usually too narrow, and its spin splittings have had only one test against measurement (Sakano et al., arXiv:1205.3005)."}, "notes": ["The bands, and so the gap, were made self-consistent with spin–orbit coupling, with no atom moved.", "Coordinates of k are in the reciprocal axes of the conventional cell.", "The remaining notes are on the crystal's structure and ground state.", "Where empty 5f levels set the gap, that in r²SCAN can be far narrower than a hybrid functional's, and we haven't tested it against measurement.", "With spin–orbit coupling a gap in r²SCAN is usually too narrow, so it needn't be nearer the real one than the gap without."], "values": {"r²SCAN_gap_without_the_coupling_eV": 1.41, "r²SCAN_gap_with_the_coupling_eV": 1.19, "valence_top_at": "near k = (0.13, 0.04, 0)", "conduction_bottom_at": "near k = (0.75, 0, 0)", "valence_spin_splitting_meV": 5, "valence_spin_splitting_coefficient_α_eV_Å": "under 0.05", "conduction_spin_splitting_meV": 21}, "structure": {"cell": {"a": 7.572, "c": 8.038}, "sites": [["K", "2a", 0, 0, 0], ["K", "8g", 0.0995, 0.2229, 0.6466], ["Np", "2c", 0, 0.5, 0.25], ["O", "8g", 0.0313, 0.4094, 0.9716], ["O", "8g", 0.0755, 0.25, 0.2722]], "relaxed_in": "r²SCAN", "starting_structure": "a calculated one from the Alexandria database"}, "ground_state": {"method": "r²SCAN", "program": "dft", "energy_above_hull_meV_per_atom": 61, "magnetic_order": "none"}, "notes_on_the_results": {"notes": ["Without the coupling, neither edge is a threefold level that lies clear of the other bands, so no split-off energy is given.", "Spins at the valence edge: the band's two branches lie 5.3 meV apart. The edge lies 0.109 Å⁻¹ from Γ, where time reversal makes them meet, and 1.2 meV higher than the band there. Near Γ they have no splitting that is linear in k, or one with a coefficient under 0.05 eV Å. The fit gives about 0.025, which is too small to be resolved here.", "Spins at the conduction edge: the band's two branches lie 21 meV apart. The edge is a valley away from the k-points at which time reversal makes them meet, so it has no linear coefficient. Of such points the band comes nearest to the edge at the zone-boundary point k = (0, 0, 1), 7.2 meV higher, near which its branches part by 2αk, with α of 0.06 eV Å across [0 0 1] and next to nothing along it."]}, "run_times": {"this_property": ["r²SCAN+SOC single point with band energies (14 atoms, 45 k-points, with a search for the band edges over many further k-points): 84 s on 16 vCPUs (AMD EPYC)."]}}